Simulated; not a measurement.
{"step": "Ru(CH2CHCHCH2)(CO)* → Ru(CH2CHCHCH2)* + CO*", "face": "Ru(0001)", "about": "Part of a network of reactions for the thermal atomic layer deposition of Ru on itself. The slab was cut from the crystal at rev-vdW-DF2's lattice (a = 2.711, c = 4.276 Å), and is 6.4 Å thick, with its lowest 50% of atoms held. In rev-vdW-DF2's tests of this slab with Cl, CO and an adatom, a finer k-mesh than the energies' moved an energy of adsorption by up to 0.01 eV (0.5%), a wider cell (where the site was the same) by 0.01 eV (0.6%), and more held layers by 0.07 eV (3.3%), where the percentages are of those energies' mean size.", "method": "Plane-wave PAW DFT in our DFT code. rev-vdW-DF2 made the structures and vibrations, from starts that learned potentials proposed, and r²SCAN+rVV10, optB88-vdW and RPBE are single points on those structures. optB88-vdW is close kin to rev-vdW-DF2, so their agreement shows little, and RPBE has no dispersion, so it binds large fragments too weakly. A star marks what is adsorbed. Each fragment is alone in its cell on a clean face, where a film that grows is crowded and rough. Energies are electronic, with no zero-point energy unless they say so. The slab is Ru64, with its lowest 32 atoms held, in a cell of 1.02 nm² by 25 Å, with a dipole correction. Its k-mesh is 2×2 shifted for structures and 3×3 shifted for energies, which are extrapolated from a Gaussian smearing of 0.2 eV. Each energy had a search for lower electronic states. rev-vdW-DF2's also tested for a magnet, and the other methods have spin only where it found one. Wavenumbers are with the slab held still, so by the reduced mass the stretch of a bond to one of its atoms is too low, by up to about half where that atom is much the lighter. Reactants and products are each at their lowest found, and apart, from runs that aren't among those timed here. Atoms count as bonded within 1.22 times the sum of their covalent radii plus 0.1 Å, and hollows of different stacking aren't told apart.", "search": "The learned potential PET-MAD began 18 scans and 40 guesses with the bonds half made, and refined the lowest, which it also tried at 24 other places. Another learned potential climbed from 32 copies of the lowest tops. DFT tried 3 of the lowest paths, and a lower one may exist. Moves between sites and conformers are taken to be faster than the step. One calculator jumped between all these structures, which is the likely cause of any warning on its trajectory's energy.", "known_errors": ["Against 15 barriers of small molecules on Ru, Rh, Ir and NiAl, derived from measurements (three are those of functionals that match molecular beams, one of them RPBE), the mean absolute error was 0.41 eV (46% of the mean size) in rev-vdW-DF2, 0.50 (55%) in r²SCAN+rVV10, 0.35 (39%) in optB88-vdW and 0.16 (18%) in RPBE. On average rev-vdW-DF2 put the 7 from the gas 0.56 eV (77%) too low, the 5 splittings on the surface 0.29 eV (31%) too low and the 3 recombinations 0.28 eV (22%) too high. In rev-vdW-DF2, 29 differences between them of over 0.2 eV (0.87 on average) were 58% off, and 86% had the right sign. So rev-vdW-DF2 missed our pass mark (0.2 eV and 25%, with differences under 50% off and 85% right in sign). RPBE met it. Trends between faces are barely tested. No measured case had a halogen, a precursor or a large ligand, or was on Mo or a silicide.", "In all 26 whole reactions that were checked against tabulated enthalpies (of metal halides, carbonyls and RuO₄), all four methods put the way from the gaseous precursor to the film too far uphill, by a mean 1.6 to 1.9 eV a molecule (47% to 57% of the mean size). Their spread doesn't show this error, and how it's shared among the steps is unknown.", "A random 162 steps were searched again on PET-MAD alone, about three times as hard and from another seed. In rev-vdW-DF2 its top was over 0.1 eV lower (about 14% of a typical barrier) in 24, and that much higher in 11. Only 10 of the lower ones were converged saddles that lead to the products, and those were at most 0.5 eV lower.", "As a test of the program alone, VASP made r²SCAN+rVV10 single points on the same structures for 1099 steps of smaller fragments without spin. Its barriers differed from our DFT code's by a mean 0.004 eV (0.6% of their mean size), and by at most 0.03."], "outcome": "The top is a saddle that was converged on DFT's forces, with a negative curvature along its mode. DFT relaxations from its two sides gave the structures before and after it. Those could stop at 0.05 eV/Å, so either may be a shelf and no true minimum.", "top_above_the_reactants_eV": {"r²SCAN+rVV10": 0.84, "optB88-vdW": 0.65, "RPBE": 0.3}, "reaction_energy_eV": {"rev-vdW-DF2": 0.15, "r²SCAN+rVV10": 0.1, "optB88-vdW": 0.16, "RPBE": -0.14, "range": "0.30 eV, 218% of their mean size (0.06 eV without RPBE)", "signs": "differ, but only by RPBE's"}, "rates": {"about": "By transition-state theory, at kT/h over the highest in free energy of the top and the two sides, with no tunnelling, diffusion or count of equivalent paths. Where two fragments meet, a constant is per site, and is to be multiplied by both coverages. The adsorbate's atoms vibrate harmonically on a rigid slab, with imaginary modes and those under 50 cm⁻¹ raised to that, which understates the entropy of what is loosely bound.", "°C": [200, 300, 400], "forward": {"rev-vdW-DF2_zero_point_change_to_the_top_eV": 0.07, "rev-vdW-DF2_prefactor_over_the_top_at_300_°C_per_s": "2.6e+13", "log10_rate_constant_per_s": {"rev-vdW-DF2": [4.5, 6.1, 7.2], "r²SCAN+rVV10": [3.7, 5.4, 6.6], "optB88-vdW": [5.8, 7.1, 8.1], "RPBE": [9.4, 10.2, 10.7], "range": [5.7, 4.8, 4.1], "range_without_RPBE": [2.1, 1.7, 1.5]}}, "backward": {"rev-vdW-DF2_zero_point_change_to_the_top_eV": 0.04, "rev-vdW-DF2_prefactor_over_the_top_at_300_°C_per_s": "1.2e+13", "log10_rate_constant_per_s": {"rev-vdW-DF2": [6.0, 7.3, 8.2], "r²SCAN+rVV10": [4.7, 6.2, 7.2], "optB88-vdW": [7.4, 8.4, 9.1], "RPBE": [7.9, 8.8, 9.5], "range": [3.2, 2.6, 2.3], "range_without_RPBE": [2.7, 2.2, 1.9]}}}, "in_rev-vdW-DF2": {"apart": {"Ru(CH2CHCHCH2)(CO)*": "Ru to 3 Ru; C to 1 Ru (×3); C to 2 Ru; H to 1 Ru", "Ru(CH2CHCHCH2)*": "Ru to 3 Ru; C to 3 Ru", "CO*": "C to 1 Ru"}, "along_the_path": {"before": {"eV_against_the_top_on_the_structures_mesh": -0.42, "parting_Ru1–C12_Å": 1.99, "bonded": "Ru to 3 Ru; C to 1 Ru"}, "top": {"eV_against_the_top_on_the_structures_mesh": 0.0, "parting_Ru1–C12_Å": 2.58, "bonded": "Ru to 3 Ru; C to 1 Ru"}, "after": {"eV_against_the_top_on_the_structures_mesh": -0.55, "parting_Ru1–C12_Å": 4.07, "bonded": "Ru to 3 Ru; C to 1 Ru"}}, "at_the_top": {"bonds_to_the_slab_Å": {"Ru1–Ru(s)": [2.43, 2.47, 2.82], "C12–Ru(s)": [1.89]}, "own_bonds_Å": {"Ru1–C2": 2.25, "Ru1–C5": 2.15, "C2–C5": 1.42, "Ru1–C7": 2.21, "C5–C7": 1.43, "Ru1–C9": 2.31, "C7–C9": 1.41, "C12–O13": 1.17}, "bader_charge_e": -0.18, "bader_charges_e": {"Ru1": 0.34, "C2": -0.16, "C5": -0.1, "C7": -0.09, "C9": -0.11, "O13": -1.12}, "work_function_eV": {"clean": 5.3, "with_it": 4.68}, "d_band_centre_of_the_bonded_atoms_when_clean_eV": -1.46, "largest_move_of_a_slab_atom_Å": 0.19, "wavenumbers_cm-1": "72i 42 47 59 75 117 127 160 248 271 318 327 399 410 438 454 589 691 725 848 866 899 916 925 1029 1050 1172 1218 1360 1410 1443 1475 1858 2991 3047 3059 3075 3084 3133", "structure_Å": "Ru1 0.00 0.00 1.97; C2 1.53 1.36 2.89; H3 1.10 2.37 2.87; H4 2.60 1.33 2.65; C5 1.05 0.39 3.81; H6 1.71 -0.40 4.17; C7 -0.35 0.31 4.13; H8 -0.70 -0.55 4.70; C9 -1.27 1.17 3.50; H10 -2.34 0.95 3.60; H11 -1.02 2.19 3.22; C12 -2.13 -1.45 2.03; O13 -2.47 -1.80 3.10; Ru(s) -1.89 -1.09 0.19; Ru(s) -0.52 1.40 0.01; Ru(s) 0.94 -1.13 0.03"}}, "run_times": ["a search for a fragment's poses with the learned potential PET-MAD (77 atoms): 609 s on 16 vCPUs (AMD EPYC).", "a search for a step's saddles with the learned potential PET-MAD (77 atoms): 1,085 s on 16 vCPUs (AMD EPYC).", "rev-vdW-DF2 search for a saddle and its ends in our DFT code, with the learned potential PET-MAD choosing the steps (77 atoms): 1,505 s on 16 vCPUs (AMD EPYC).", "rev-vdW-DF2 relaxation of a slab in our DFT code (64 atoms): 29 s on 16 vCPUs (AMD EPYC).", "rev-vdW-DF2 single point on a slab in our DFT code, with a search for lower electronic states, 3 runs (64 to 77 atoms): 18 to 327 s each on 16 vCPUs (AMD EPYC).", "r²SCAN+rVV10 single point on a slab in our DFT code, with a search for lower electronic states, 2 runs (64 to 77 atoms): 115 to 210 s each on 16 vCPUs (AMD EPYC).", "optB88-vdW single point on a slab in our DFT code, with a search for lower electronic states, 2 runs (64 to 77 atoms): 35 to 75 s each on 16 vCPUs (AMD EPYC).", "RPBE single point on a slab in our DFT code, with a search for lower electronic states, 2 runs (64 to 77 atoms): 31 to 59 s each on 16 vCPUs (AMD EPYC).", "searches for saddles and their ends with a learned potential, and not DFT (77 atoms): 20 s on one shared H100.", "rev-vdW-DF2 force constants of an adsorbate by finite differences in our DFT code, 3 runs (77 atoms): 440 to 709 s each on 16 vCPUs (AMD EPYC)."]}